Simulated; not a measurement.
{"material": "amorphous Tb₀.₇Hf₀.₃O₁N₀.₄₃ on 4H-SiC", "family": "amorphous insulators on GaN and silicon carbide", "design": {"channel": "4H-SiC", "host": "Tb", "guest": "Hf", "share": 0.3, "nitrogen": 0.3}, "what": "one cell of amorphous Tb₀.₇Hf₀.₃O₁N₀.₄₃", "formula": "Hf12Tb28N18O39", "method": "Quenched from the melt with the learned potential PET-MAD, which also gave the vibrations, and relaxed with its cell in r²SCAN (our DFT code). The gap with vibrations is from one snapshot, so its difference from the gap at rest is noisy. A gap is at Γ. It passes over one filled level for every 20 anions, and up to as many empty ones that are spread over fewer than ten atoms. The optical permittivity is from r²SCAN in VASP.", "check_against_measurements": {"summary": "Barriers for holes were compared with 18 photoemission values from three groups, mostly of simple oxides on GaN. A change of insulator within one group's values was 0.63 eV off, against 1.03 eV for predicting no change, but among the metal oxides alone it was hardly better than predicting no change. Barriers for electrons failed the same check (1.6 eV off, no better than no change), and oxynitrides, the interface's own dipole and the other properties are unchecked.", "properties": {"barrier for holes": {"bar": "missed, with an error in a change of 0.63 eV, where 0.5 was allowed and predicting no change gives 1.03", "least_change_taken_as_resolved": "0.65 eV"}}, "failed": {"barrier for electrons": "an error in a change of 1.63 eV, against a bar of 0.50 and 1.60 for predicting no change"}}, "known_limit": "Against 12 measured cases on GaN and SiC, ten of this method's conduction edges were within about 0.8 eV, as often high as low. MgO's was about 3 eV too low, and that of an oxide of Al and Ti 1.5 eV too high. So a change in the barrier for electrons between insulators was no better than predicting none. Where our DFT code holds a lanthanide's 4f shell in the core, it uses pslibrary's PAW files with an added f projector. That projector was set by agreement with VASP, so a repeat in VASP isn't wholly independent.", "caveats": ["The learned potential treated Tb as Y. DFT has Tb with its 4f shell in the core, so the edges leave out any 4f levels.", "By our own rule, a cell is partly crystallised if its cations' strongest Bragg peak is over half a perfect crystal's. Glassy ones have 0.15 to 0.4 of it, and some lie between.", "The hybrid's gaps of these glasses can miss those of real films by about 2 eV either way. Silica's is 9.9 eV against a measured 8.9 (Afanas'ev and Stesmans, 2000), and MgO's barriers on GaN are 2.3 eV for holes and 0.1 for electrons, against a measured 1.2 and 2.8 (Supardan and colleagues, 2019)."], "quench_ps": 13.8, "partly_crystallised": false, "density_g_cm3": 8.195, "optical_permittivity_zz": 4.653, "gap_ev": {"r2scan": 2.559, "hse06": 3.356, "dielectric_dependent_pbe0": 3.827, "dielectric_dependent_pbe0_with_vibrations": 3.827}, "cations": {"Hf": {"anions_around": 5.583, "median_bond_angstrom": 2.122}, "Tb": {"anions_around": 5.643, "median_bond_angstrom": 2.324}}, "largest_force_left_ev_angstrom": 0.046, "structure_from_learned_potential": {"lattice_angstrom": [[11.468, 0.0, 0.0], [0.0, 11.468, 0.0], [0.0, 0.0, 11.468]], "sites_fractional": [["O", 0.5903, 0.096, 0.3654], ["Tb", 0.605, 0.0704, 0.1087], ["N", 0.8289, 0.7327, 0.9043], ["O", 0.933, 0.8968, 0.1141], ["Tb", 0.6539, 0.0546, 0.8183], ["Tb", 0.0728, 0.1228, 0.2832], ["N", 0.9204, 0.1118, 0.4146], ["Tb", 0.7526, 0.5027, 0.2095], ["O", 0.0181, 0.1646, 0.1052], ["N", 0.4184, 0.3457, 0.7222], ["Hf", 0.8804, 0.0791, 0.0189], ["O", 0.6096, 0.0934, 0.6362], ["Tb", 0.3586, 0.5345, 0.6861], ["O", 0.4026, 0.1662, 0.5212], ["N", 0.0672, 0.318, 0.3317], ["Hf", 0.3098, 0.9204, 0.276], ["Hf", 0.5503, 0.0006, 0.5032], ["Tb", 0.7577, 0.7325, 0.4891], ["N", 0.4096, 0.901, 0.4566], ["Tb", 0.988, 0.7509, 0.2514], ["O", 0.3234, 0.7419, 0.6678], ["O", 0.2291, 0.4869, 0.146], ["Tb", 0.7857, 0.3542, 0.9214], ["Hf", 0.2193, 0.5421, 0.96], ["N", 0.3567, 0.5683, 0.4946], ["O", 0.0071, 0.0054, 0.9055], ["O", 0.4768, 0.6358, 0.8249], ["O", 0.1857, 0.5669, 0.7817], ["N", 0.42, 0.0018, 0.1686], ["Tb", 0.0579, 0.4058, 0.7495], ["Tb", 0.7659, 0.4542, 0.6452], ["N", 0.7405, 0.9674, 0.9689], ["Hf", 0.4984, 0.5765, 0.0069], ["N", 0.1067, 0.6646, 0.0393], ["N", 0.3814, 0.4336, 0.9689], ["N", 0.1644, 0.8229, 0.501], ["O", 0.6837, 0.8999, 0.4761], ["O", 0.8131, 0.4164, 0.3611], ["O", 0.618, 0.4175, 0.5176], ["Tb", 0.4038, 0.1729, 0.3223], ["Tb", 0.9083, 0.8705, 0.7991], ["Hf", 0.7753, 0.8122, 0.0595], ["Hf", 0.3837, 0.385, 0.1509], ["N", 0.9236, 0.3345, 0.6057], ["O", 0.9371, 0.7709, 0.6285], ["N", 0.1715, 0.8418, 0.1956], ["Tb", 0.3817, 0.8173, 0.8331], ["O", 0.6436, 0.6479, 0.3595], ["Tb", 0.106, 0.863, 0.0168], ["Tb", 0.279, 0.2419, 0.6571], ["N", 0.2395, 0.0641, 0.3537], ["O", 0.1186, 0.8456, 0.8028], ["O", 0.8747, 0.4202, 0.0809], ["O", 0.258, 0.9724, 0.9407], ["O", 0.1311, 0.6167, 0.3179], ["O", 0.1206, 0.2145, 0.7815], ["O", 0.7783, 0.1203, 0.1642], ["Tb", 0.5533, 0.2692, 0.6031], ["Hf", 0.9192, 0.2977, 0.4286], ["O", 0.1924, 0.4036, 0.5999], ["N", 0.8435, 0.6621, 0.1556], ["O", 0.3678, 0.3691, 0.3365], ["Hf", 0.234, 0.6702, 0.1855], ["O", 0.4896, 0.2433, 0.1579], ["O", 0.2542, 0.2503, 0.1352], ["Tb", 0.7728, 0.0095, 0.3244], ["O", 0.5515, 0.8758, 0.7919], ["Hf", 0.3245, 0.7451, 0.4837], ["Tb", 0.6529, 0.7151, 0.8119], ["O", 0.6059, 0.7213, 0.0319], ["Tb", 0.9242, 0.1598, 0.7053], ["O", 0.8852, 0.84, 0.3795], ["O", 0.8832, 0.4761, 0.8124], ["O", 0.3059, 0.0483, 0.7177], ["Tb", 0.2018, 0.4518, 0.407], ["N", 0.5213, 0.1608, 0.9292], ["Tb", 0.5525, 0.7482, 0.2243], ["N", 0.505, 0.5305, 0.1825], ["Tb", 0.0724, 0.3456, 0.1252], ["O", 0.623, 0.4558, 0.9569], ["O", 0.3428, 0.681, 0.017], ["O", 0.6604, 0.3347, 0.7579], ["O", 0.3679, 0.7387, 0.2914], ["Tb", 0.9666, 0.935, 0.5247], ["Tb", 0.2544, 0.9996, 0.5348], ["Tb", 0.9335, 0.5865, 0.986], ["Hf", 0.1563, 0.0344, 0.8036], ["O", 0.7098, 0.6391, 0.6463], ["Hf", 0.5083, 0.3322, 0.8756], ["O", 0.6729, 0.8922, 0.1981], ["O", 0.8393, 0.994, 0.6769], ["O", 0.0871, 0.4281, 0.9465], ["Tb", 0.3481, 0.1198, 0.0321], ["Tb", 0.1198, 0.7234, 0.6651], ["O", 0.0818, 0.0368, 0.6391], ["Tb", 0.5071, 0.5057, 0.3933], ["N", 0.8332, 0.1784, 0.8776]]}, "structure_after_r2scan": {"lattice_angstrom": [[11.351, 0.083, -0.288], [0.083, 11.615, 0.152], [-0.288, 0.152, 11.487]], "sites_fractional": [["O", 0.5681, 0.0897, 0.422], ["Tb", 0.6052, 0.0722, 0.095], ["N", 0.8251, 0.7313, 0.908], ["O", 0.9391, 0.9057, 0.1096], ["Tb", 0.6691, 0.1013, 0.8152], ["Tb", 0.0573, 0.1117, 0.2871], ["N", 0.9067, 0.1231, 0.4172], ["Tb", 0.7659, 0.518, 0.2312], ["O", 0.0251, 0.1659, 0.1073], ["N", 0.3945, 0.3374, 0.7123], ["Hf", 0.885, 0.0794, 0.0253], ["O", 0.5553, 0.0687, 0.6614], ["Tb", 0.3444, 0.5318, 0.6767], ["O", 0.3436, 0.1794, 0.5176], ["N", 0.0776, 0.3092, 0.3403], ["Hf", 0.3204, 0.9211, 0.2707], ["Hf", 0.5475, 0.9493, 0.5419], ["Tb", 0.7755, 0.7264, 0.4886], ["N", 0.3959, 0.8833, 0.4617], ["Tb", 0.003, 0.7786, 0.2707], ["O", 0.2998, 0.7268, 0.6475], ["O", 0.2407, 0.4876, 0.1653], ["Tb", 0.7831, 0.3682, 0.9367], ["Hf", 0.2288, 0.543, 0.9625], ["N", 0.3669, 0.568, 0.4879], ["O", 0.0002, 0.0162, 0.8929], ["O", 0.4698, 0.6405, 0.8206], ["O", 0.1795, 0.571, 0.7899], ["N", 0.4278, 0.0069, 0.169], ["Tb", 0.0531, 0.4186, 0.7663], ["Tb", 0.7598, 0.4206, 0.6268], ["N", 0.7423, 0.9732, 0.9568], ["Hf", 0.5096, 0.576, 0.0042], ["N", 0.1193, 0.6687, 0.0334], ["N", 0.3895, 0.4335, 0.9718], ["N", 0.1328, 0.8303, 0.4968], ["O", 0.6869, 0.8861, 0.4754], ["O", 0.8246, 0.4321, 0.3982], ["O", 0.6106, 0.3812, 0.5095], ["Tb", 0.4008, 0.1688, 0.324], ["Tb", 0.8845, 0.8818, 0.8029], ["Hf", 0.7744, 0.8161, 0.0584], ["Hf", 0.4068, 0.3837, 0.1552], ["N", 0.9426, 0.3253, 0.6186], ["O", 0.9108, 0.7858, 0.6331], ["N", 0.1795, 0.8415, 0.1926], ["Tb", 0.4072, 0.8191, 0.7735], ["O", 0.6597, 0.6462, 0.3522], ["Tb", 0.1037, 0.8668, 0.0138], ["Tb", 0.2292, 0.2586, 0.6362], ["N", 0.2374, 0.0557, 0.3372], ["O", 0.1, 0.8538, 0.797], ["O", 0.8764, 0.4305, 0.0958], ["O", 0.2447, 0.9883, 0.956], ["O", 0.1628, 0.637, 0.3376], ["O", 0.139, 0.2082, 0.8004], ["O", 0.7813, 0.1155, 0.1649], ["Tb", 0.518, 0.2407, 0.5887], ["Hf", 0.9335, 0.2982, 0.4405], ["O", 0.1801, 0.4374, 0.5942], ["N", 0.8609, 0.6758, 0.1679], ["O", 0.3894, 0.3705, 0.3368], ["Hf", 0.2425, 0.6728, 0.1801], ["O", 0.502, 0.2372, 0.165], ["O", 0.2674, 0.2569, 0.1434], ["Tb", 0.7479, 0.0214, 0.3384], ["O", 0.5739, 0.8271, 0.6955], ["Hf", 0.293, 0.7322, 0.4617], ["Tb", 0.6667, 0.6658, 0.7909], ["O", 0.6111, 0.7224, 0.0352], ["Tb", 0.9414, 0.166, 0.7374], ["O", 0.8838, 0.8684, 0.3777], ["O", 0.8774, 0.4761, 0.8164], ["O", 0.3102, 0.9843, 0.7203], ["Tb", 0.2192, 0.4556, 0.3947], ["N", 0.5177, 0.172, 0.9272], ["Tb", 0.5601, 0.7519, 0.2189], ["N", 0.5431, 0.513, 0.1761], ["Tb", 0.0869, 0.3417, 0.1343], ["O", 0.6224, 0.4794, 0.9042], ["O", 0.3566, 0.6635, 0.0398], ["O", 0.6483, 0.302, 0.7491], ["O", 0.3805, 0.7361, 0.2863], ["Tb", 0.9531, 0.9568, 0.5354], ["Tb", 0.2476, 0.9971, 0.5269], ["Tb", 0.9397, 0.5938, 0.0021], ["Hf", 0.1652, 0.0237, 0.8012], ["O", 0.7156, 0.6036, 0.6241], ["Hf", 0.4996, 0.335, 0.8579], ["O", 0.6761, 0.8972, 0.1932], ["O", 0.8303, 0.0252, 0.6821], ["O", 0.0934, 0.433, 0.9593], ["Tb", 0.3435, 0.1317, 0.0314], ["Tb", 0.1014, 0.7291, 0.6654], ["O", 0.0912, 0.0644, 0.6303], ["Tb", 0.5229, 0.5068, 0.3965], ["N", 0.8371, 0.1964, 0.8947]]}, "run_times": ["r²SCAN and HSE06 on the channel's crystal in our DFT code (8 atoms): 8 s on 16 vCPUs (Intel Xeon).", "melt, quench and vibrations of the glass with PET-MAD, 6 runs (97 atoms): 1,606 to 2,038 s each on 4 vCPUs (AMD EPYC).", "r²SCAN relaxation of the glass in our DFT code, 6 runs (97 atoms): 397 to 690 s each on 16 vCPUs (AMD EPYC, Intel Xeon).", "levels of the glass in our DFT code, once with HSE06 and twice with dielectric-dependent PBE0, 6 runs (97 atoms): 275 to 906 s each on 16 vCPUs (AMD EPYC, Intel Xeon).", "melt and quench of the insulator on the channel with PET-MAD, 10 runs (276 atoms): 806 to 1,476 s each on 16 vCPUs (AMD EPYC, Intel Xeon).", "r²SCAN relaxation of the stack in our DFT code, 10 runs (372 atoms): 258 to 613 s each on 16 vCPUs (AMD EPYC, Intel Xeon)."]}